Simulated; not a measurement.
{"fragment": "CFCO", "formula": "C2OF", "face": "Cu(111)", "about": "Part of a network of reactions for the thermal atomic layer deposition of Cu on itself. The slab was cut from the crystal at rev-vdW-DF2's lattice (a = 3.608 Å), and is 6.2 Å thick, with its lowest 50% of atoms held. In rev-vdW-DF2's tests of this slab with Cl, CO and an adatom, a finer k-mesh than the energies' moved an energy of adsorption by up to 0.02 eV (1.4%), a wider cell (where the site was the same) by 0.03 eV (2.2%), and more held layers by 0.04 eV (3.0%), where the percentages are of those energies' mean size.", "method": "Plane-wave PAW DFT. rev-vdW-DF2 made the structures and vibrations, from starts that learned potentials proposed, and r²SCAN+rVV10, optB88-vdW and RPBE are single points on those structures. optB88-vdW is close kin to rev-vdW-DF2, so their agreement shows little, and RPBE has no dispersion, so it binds large fragments too weakly. A star marks what is adsorbed. Each fragment is alone in its cell on a clean face, where a film that grows is crowded and rough. Energies are electronic, with no zero-point energy unless they say so. The slab is Cu64, with its lowest 32 atoms held, in a cell of 0.90 nm² by 22.5 Å, with a dipole correction. Its k-mesh is 2×2 shifted for structures and 4×4 shifted for energies, which are extrapolated from a Gaussian smearing of 0.2 eV. Each energy had a search for lower electronic states. rev-vdW-DF2's also tested for a magnet, and the other methods have spin only where it found one. Free molecules and solids were relaxed in rev-vdW-DF2 too, in cells and meshes of their own, and each method has one cutoff for them and the slab. Atoms count as bonded within 1.22 times the sum of their covalent radii plus 0.1 Å, and hollows of different stacking aren't told apart. Wavenumbers are with the slab held still, so by the reduced mass the stretch of a bond to one of its atoms is too low, by up to about half where that atom is much the lighter.", "search": "The learned potential PET-MAD relaxed 112 starts, which were made by docking it at random sites. It then tried 64 changes to the lowest. Another learned potential relaxed 144 more starts. DFT relaxed 5 of the proposed structures.", "known_errors": ["Against 9 binding energies of H, O and small molecules on Ru, Rh and Ir, derived from measurements, the mean absolute error was 0.33 eV (29% of the mean size) in rev-vdW-DF2, 0.49 (43%) in r²SCAN+rVV10, 0.33 (29%) in optB88-vdW and 0.29 (25%) in RPBE. In rev-vdW-DF2, all of them were too strong. RPBE's error is mostly that of NH₃ and two alkanes, which it binds too weakly or not at all. In rev-vdW-DF2, 7 differences between them of over 0.2 eV (0.61 on average) were 25% off, and 100% had the right sign. So rev-vdW-DF2 missed our pass mark (0.2 eV and 25%, with differences under 50% off and 85% right in sign). Trends between faces are barely tested. No measured case had a halogen, a precursor or a large ligand, or was on Mo or a compound.", "A random 75 early fragments were searched again, about three times as hard and from another seed. In rev-vdW-DF2 that found a state over 0.1 eV lower (3% of a mean formation energy) in 6 of them, by at most 0.8 eV. The larger ones among them had had about 50 to 65 starts on PET-MAD, where later ones have 112."], "formation_energy_eV": {"reaction": "H2O(g) + 2 CH4(g) + HF(g) → CFCO* + 5.5 H2(g)", "rev-vdW-DF2": 5.08, "r²SCAN+rVV10": 5.27, "optB88-vdW": 5.03, "RPBE": 6.04, "range": "1.01 eV, 19% of their mean size (0.24 eV without RPBE)", "signs": "agree"}, "in_rev-vdW-DF2": {"bonded": "C to 3 Cu (×2)", "bonds_to_the_slab_Å": {"C2–Cu(s)": [2.11, 2.17, 2.22], "C3–Cu(s)": [2.02, 2.1, 2.14]}, "own_bonds_Å": {"O1–C2": 1.23, "C2–C3": 1.42, "C3–F4": 1.38}, "bader_charge_e": -0.82, "bader_charges_e": {"O1": -1.01, "C2": 0.61, "C3": 0.2, "F4": -0.61}, "work_function_eV": {"clean": 5.02, "with_it": 5.62}, "d_band_centre_of_the_bonded_atoms_when_clean_eV": -2.44, "largest_move_of_a_slab_atom_Å": 0.17, "wavenumbers_cm-1": "52 95 109 126 198 265 351 427 628 925 1008 1577", "poses_and_their_eV_above_it_on_the_structures_mesh": [["C to 2 Cu", -0.01], ["C to 3 Cu (×2)", 0.0], ["C to 3 Cu (×2)", 0.02], ["C to 2 Cu", 0.03]], "structure_Å": "O1 0.00 0.00 2.44; C2 0.76 0.44 1.59; C3 2.01 1.09 1.48; F4 2.60 1.38 2.70; Cu(s) -0.49 -0.32 0.06; Cu(s) 2.10 -0.45 0.06; Cu(s) 0.67 1.99 0.08; Cu(s) 3.23 1.84 0.05"}, "run_times": ["a search for a fragment's poses with the learned potential PET-MAD (68 atoms): 421 s on 16 vCPUs (AMD EPYC).", "relaxations with a learned potential, and not DFT (68 atoms): 26 s on one shared H100.", "rev-vdW-DF2 relaxation of a slab, 6 runs (64 to 68 atoms): 33 to 146 s each on 16 vCPUs (AMD EPYC, Intel Xeon).", "rev-vdW-DF2 single point on a slab, with a search for lower electronic states, 4 runs (64 to 68 atoms): 61 to 383 s each on 16 vCPUs (AMD EPYC, Intel Xeon).", "r²SCAN+rVV10 single point on a slab, with a search for lower electronic states, 2 runs (64 to 68 atoms): 156 to 209 s each on 16 vCPUs (AMD EPYC).", "optB88-vdW single point on a slab, with a search for lower electronic states, 2 runs (64 to 68 atoms): 51 to 125 s each on 16 vCPUs (AMD EPYC, Intel Xeon).", "RPBE single point on a slab, with a search for lower electronic states, 2 runs (64 to 68 atoms): 42 to 67 s each on 16 vCPUs (AMD EPYC).", "rev-vdW-DF2 force constants of an adsorbate by finite differences in the DFT code (68 atoms): 310 s on 16 vCPUs (AMD EPYC)."]}